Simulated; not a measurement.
{"formula": "YSbF8", "space_group": "P2_1/m", "property": "surface energy and band edges", "of": {"face": "(1 0 1)", "termination": "2 F, with 2 F at 0.65 Å and F at 1.02 Å beneath it as cut"}, "method": {"name": "r²SCAN on a slab, with HSE06 for the band edges that are marked so", "program": "dft", "known_error": "In our tests on ten faces, ionisation energies were on average 0.4 eV off in HSE06 and 0.8 in r²SCAN, and up to 1.1 and 1.7 too low (MgO), and seven faces' affinities 0.3 and 0.4 eV off on average, and up to 0.9 and 1.2; the surface energy is untested."}, "notes": ["The cut breaks 5.9 Y–F (2.38 to 2.50 Å) bonds per nm², for the two new faces together.", "The slab is bare and stoichiometric. A learned potential (PET-OMat) chose its cut and starting positions, from which r²SCAN relaxed it, with its middle held. A reconstruction may have been missed.", "The values leave out spin–orbit coupling.", "The remaining notes are on the crystal's structure and ground state.", "The gap of a halide in r²SCAN is typically 25 to 35% too narrow, by our tests."], "values": {"surface_energy_J_per_m2": 0.2, "ionisation_energy_eV": 9.98, "electron_affinity_eV": 5.2, "ionisation_energy_hse06_eV": 11.09, "electron_affinity_hse06_eV": 4.91, "gap_at_face_eV": 4.77, "tensile_surface_stress_averaged_over_directions_N_per_m": 0.2, "outer_atoms_move_out_from_slab_middle_A": {"F": 0.04}}, "structure": {"cell": {"a": 6.247, "b": 6.484, "c": 6.937, "beta": 105.78}, "sites": [["Y", "2e", 0.0824, 0.25, 0.4239], ["Sb", "2e", 0.698, 0.25, 0.8095], ["F", "2e", 0.459, 0.25, 0.9197], ["F", "2e", 0.4968, 0.25, 0.5494], ["F", "2e", 0.887, 0.25, 0.0783], ["F", "2e", 0.9689, 0.25, 0.733], ["F", "4f", 0.1949, 0.5294, 0.5999], ["F", "4f", 0.2749, 0.0414, 0.2087]], "relaxed_in": "r²SCAN", "starting_structure": "a guess, made by putting other elements into another crystal's structure, and relaxing or resizing it with learned potentials", "slab": {"atoms": 100, "thickness_A": 19.8, "surface_cell": {"a": 6.48, "b": 10.52, "gamma": 90.0}}}, "ground_state": {"method": "r²SCAN", "program": "dft", "energy_above_hull_meV_per_atom": 0, "magnetic_order": "none"}, "run_times": {"this_property": ["The learned potential PET-OMat, first guess at the structure, which DFT may not use (20 atoms): 13 s on 4 vCPUs (Intel Xeon).", "The learned potential PET-OMat, screening and relaxations of candidate slabs, 3 runs (at most 128 atoms): from 3.2 min (1 face) to 13 min (13 faces) on 16 vCPUs (AMD EPYC), summing to 21 min.", "r²SCAN relaxation in a fixed cell, 6 runs (cell with vacuum): from 22 s (40 atoms, 9 k-points, 6 steps) to 39 s (100 atoms, 6 k-points, 6 steps) on 16 vCPUs (Intel Xeon), summing to 3.2 min.", "r²SCAN single point, 7 runs (cell with vacuum): from 19 s (40 atoms, 12 k-points) to 39 s (60 atoms, 16 k-points) on 16 vCPUs (Intel Xeon), summing to 3.1 min.", "r²SCAN single point, 5 runs: from 21 s (20 atoms, 56 k-points) to 42 s (40 atoms, 4 k-points, cell with vacuum) on 4 vCPUs (Intel Xeon), summing to 2.8 min.", "r²SCAN single point with band energies, 3 runs (cell with vacuum): from 45 s (60 atoms, 12 k-points, bands at 16 k-points) to 2.7 min (100 atoms, 8 k-points, bands at 14 k-points) on 16 vCPUs (Intel Xeon), summing to 4.3 min.", "r²SCAN single point with band energies, 2 runs (20 atoms, bands at 1 k-point): 13 s (3×3×3 k-mesh) and 15 s (24 k-points) on 4 vCPUs (Intel Xeon).", "HSE06 single point with band energies (20 atoms, 3×3×3 k-mesh, bands at 1 k-point): 23 s on 16 vCPUs (Intel Xeon).", "HSE06 single point, 3 runs (4 k-points, cell with vacuum): from 41 s (40 atoms) to 2.2 min (60 atoms) on 16 vCPUs (Intel Xeon), summing to 3.8 min.", "Together these used 9.6 vCPU-hours.", "These runs were for 3 cuts of its faces together."]}}